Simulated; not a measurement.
{"formula": "YPuBr5", "space_group": "P2_1/m", "property": "Bader charges", "method": {"name": "r²SCAN+rVV10, with Bader's analysis of the density", "program": "our DFT code", "known_error": "In our tests on over 100 crystals, our DFT code's and VASP's mean charges of an element differed by 0.01 e in the median, and by about 0.3 e at most, in perchlorates, where our DFT code's match a calculation with all the electrons."}, "notes": ["A Bader charge is not an oxidation state: in a salt it's usually smaller, and in an alloy it also counts how the atoms share the space.", "Our own script averages the atoms' charges, and gives any maximum of the density on a bond between two like atoms of a non-metal or metalloid to those atoms.", "Electrons between the atoms, as in an electride, count as an atom's unless the density has a maximum there.", "The values leave out spin–orbit coupling.", "The remaining notes are on the crystal's structure and ground state.", "A partly filled 5f shell has several states in r²SCAN, and a calculation can end in one that is up to 0.1 eV per atom above the lowest, with another gap and another ranking of the magnetic orders. In our tests, r²SCAN's volumes for metals with moments on plutonium ran from 6% too small to 10% too large.", "The ground state's moments on plutonium are the spins alone, without the orbital moments that spin–orbit coupling brings. The real moments on plutonium, and their order, may be quite different, and in many such metals they vanish.", "DFT can miss strong correlation in the 5f bands of plutonium, so the real states at the Fermi level may be quite different.", "The ground state's two gaps alone don't show whether spin–orbit coupling has inverted the bands.", "Without a U, r²SCAN+rVV10 can turn an insulating oxide or halide with moments into a metal.", "r²SCAN+rVV10 can give a metal moments that are too large, or that the real one lacks, and can choose the wrong order."], "caution": "The crystal's structure or ground state is in some doubt; see the notes after the results.", "values": {"mean_charges_e": {"Y": 1.97, "Pu": 1.61, "Br": -0.72}, "mean_basin_volumes_Å3": {"Y": 15.5, "Pu": 22.7, "Br": 33.8}}, "structure": {"cell": {"a": 7.777, "b": 4.053, "c": 13.26, "beta": 89.22}, "sites": [["Y", "2e", 0.079, 0.25, 0.1549], ["Pu", "2e", 0.5692, 0.25, 0.6562], ["Br", "2e", 0.1557, 0.25, 0.7838], ["Br", "2e", 0.1417, 0.25, 0.3671], ["Br", "2e", 0.4462, 0.25, 0.1737], ["Br", "2e", 0.6681, 0.25, 0.4313], ["Br", "2e", 0.8114, 0.25, 0.9875]], "relaxed_in": "r²SCAN+rVV10", "starting_structure": "a calculated one from the Alexandria database"}, "ground_state": {"method": "r²SCAN+rVV10", "program": "our DFT code", "energy_above_hull_meV_per_atom": 0, "magnetic_order": "ferromagnetic", "kind_of_order_is_decided_in_this_method": false}, "notes_on_the_results": {"notes": ["The remaining notes are on the crystal's structure and ground state.", "The crystal's strongest bonds, judged by their lengths, formed layers before its relaxation, and now form a three-dimensional network.", "The magnetic order is undecided, since the lowest states are too close to rank with confidence."]}, "run_times": {"this_property": ["Our DFT code, r²SCAN+rVV10 single point with Bader charges (14 atoms, 224 k-points, spin-polarised): 2.7 min on 16 vCPUs (Intel Xeon)."]}}